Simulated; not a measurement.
{"formula": "Y3UO7", "space_group": "Cmcm", "property": "refractive index and optical absorption", "method": {"name": "r²SCAN+U by independent particles, moved to HSE06's gap, without excitons, local fields, phonons or spin–orbit coupling", "program": "dft", "known_error": "We have no test on magnets, and in our tests on 54 other crystals with direct gaps over 1.2 eV, it missed the refractive index measured below the gap by 3% on average."}, "notes": ["In a magnet one shift for all transitions is crude, and those within an ion's own shell, which colour many such crystals, are missing. With uranium, spin–orbit coupling could lower the edge by anything from almost nothing to about 1.2 eV, and no value from this spectrum is corrected for that. If p, d or f levels of uranium form a band edge, spin–orbit coupling mixes them, which can brighten a weak or forbidden transition, though not one that parity forbids, and can shrink the spread between polarisations. r²SCAN+U misplaces the f levels of uranium, so the transitions from or to them are unreliable.", "Spin–orbit coupling, which is left out, splits a partly filled f shell, and may change the gap and this spectrum markedly.", "The onsets share the error of HSE06's gap. We have no test on such magnets, and in our tests on four magnetic dioxides of actinides HSE06 missed the measured gap by 0.3 eV on average.", "The remaining notes are on the crystal's structure and ground state.", "The ground state's moments on uranium are the spins alone, without the orbital moments that spin–orbit coupling brings. The real moments on uranium, and their order, may be quite different, or they may vanish.", "In our tests on UO₂, CeO₂ and CeF₃, the gap in r²SCAN+U was about 1 to 3 eV too narrow (against the measured gaps in Chen and Kaltsoyannis, J. Phys. Chem. C 126, 11426, 2022; Lukens et al., Chemical Science, 2023; and Itoh et al., Journal of Luminescence, 2009).", "With spin–orbit coupling a gap in r²SCAN+U is usually too narrow, so it needn't be nearer the real one than the gap without.", "r²SCAN+U can choose the wrong magnetic order, or give one to a crystal that really has none."], "caution": "The crystal's structure or ground state is in some doubt; see the notes after the results.", "values": {"refractive_index_at_long_wavelengths": 2.01, "electronic_permittivity": 4.03, "refractive_index_at_589_nm": 2.05, "refractive_index_at_589_nm_by_polarisation": {"along a": 2.08, "along b": 2.06, "along c": 2.0}, "birefringence_at_long_wavelengths": 0.076, "birefringence_at_589_nm": 0.079, "abbe_number": 35, "onset_of_direct_absorption_at_1_per_μm_eV": 3.88, "onset_above_band_gap_eV": 0.35, "onset_of_direct_absorption_at_10_per_μm_eV": 5.41, "direct_absorption_at_589_nm_per_μm": 0, "efficiency_of_an_ideal_solar_cell_0.5_μm_thick_by_direct_absorption_percent": 0.3}, "structure": {"cell": {"a": 7.549, "b": 10.734, "c": 7.668}, "sites": [["Y", "4a", 0, 0, 0], ["Y", "8g", 0.232, 0.2627, 0.25], ["U", "4b", 0, 0.5, 0], ["O", "4c", 0, 0.1338, 0.25], ["O", "4c", 0, 0.4041, 0.25], ["O", "4c", 0, 0.8661, 0.25], ["O", "16h", 0.212, 0.3745, 0.5304]], "relaxed_in": "r²SCAN+U (U = 1 eV on uranium)", "starting_structure": "a calculated one from the Alexandria database"}, "ground_state": {"method": "r²SCAN+U", "program": "dft", "energy_above_hull_meV_per_atom": 37, "magnetic_order": "ferromagnetic", "kind_of_order_is_decided_in_this_method": false}, "notes_on_the_results": {"notes": ["Every transition is moved up by 1.15 eV, which makes the least direct gap 3.53 eV, as in HSE06. That is also its band gap.", "The transition across r²SCAN+U's least direct gap, at Γ, is forbidden or nearly so: its Kane energy 2|p|²/m is under 0.01 eV. The first transition at that point whose mean Kane energy is 1 eV or more lies 2.98 eV higher.", "Direct absorption that is under 1 per μm, but can still matter in a thick piece, begins at the least direct gap of 3.53 eV.", "Some polarisation reaches 1 per μm at 3.69 eV, and at 4.59 eV all of them do, a spread of 0.90 eV. By axis, it is first reached at 4.59 eV along a, 4.03 eV along b and 3.69 eV along c.", "Up to 11 eV, the mean ε₂, smoothed by 0.1 eV, has peaks of 0.24 at 4.4 eV and 6.2 at 9.8 eV.", "The remaining notes are on the crystal's structure and ground state.", "The magnetic order is undecided, since the lowest states are too close to rank with confidence."]}, "run_times": {"this_property": ["HSE06 single point with band energies, 2 runs (22 atoms, 36 k-points, bands at 3 k-points, spin-polarised): 4.7 to 6.5 min each on 16 vCPUs (Intel Xeon).", "PBEsol+U single point, 2 runs (22 atoms, 8 k-points, spin-polarised): 17 to 33 s each on 4 vCPUs (Intel Xeon).", "PBEsol+U search for the lowest filling of the orbitals (22 atoms, 8 k-points, spin-polarised, light settings): 48 s on 4 vCPUs (Intel Xeon).", "r²SCAN+U single point with independent-particle optics, 2 runs (22 atoms, 128 k-points, spin-polarised): 63 s (1 k-point for the optics, 86 empty bands) and 12 min (121 empty bands, k·p interpolation between the k-points) on 16 vCPUs (Intel Xeon).", "Together these used 6.7 vCPU-hours."]}}